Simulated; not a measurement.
{"formula": "SrNbP", "space_group": "P4/nmm", "property": "orbital make-up of the electronic states", "method": {"name": "r²SCAN+rVV10, with Löwdin's projections of the states", "program": "our DFT code", "known_error": "In our tests on 61 crystals, our DFT code and VASP agreed within 0.05 eV on a centre and 1 point on a share nine times in ten, but another choice of orbitals often changes a share by 10 to 60% of itself, and typically moves a centre by 0.1 eV, or by 0.3 for an early metal's d and 0.7 for a metal's p."}, "notes": ["Our DFT code projects the states on free atoms' orbitals, made orthogonal by Löwdin's method, and our own script averages over energy, so counts and shares are approximate.", "A shell's centre is the mean energy of the middle 80% of its filled states, over all its element's atoms, and its marks are the means around their 10% and 90% points. Its count includes its share of the bonds, so a formally empty shell has one too.", "Energies are from the Fermi level, and states are counted down to −17 eV. A shell may have gaps between its marks, so its centre is a mean and needn't be a level. Weight in a distant band can pull a mark far out, and the centre too.", "Densities of states are of both spins, and are converged to about 5%, except beside narrow peaks and in dips. Those at the Fermi level are averaged over about 0.1 eV, so beside a steep edge they take in its tail.", "The rest of the states lies in shells that aren't named, such as most elements' outer s, or in no orbital, as between the atoms. Most metals' empty p shells aren't projected on, so their neighbours' counts and shares take in part of that weight.", "The empty d shell of Sr is projected on for the shares, and not for the counts.", "The d shell of Sr is wide enough to take in part of the neighbours' states, so its weight at the Fermi level can be too high."], "structure": {"origin_choice": 2, "cell": {"a": 3.921, "c": 10.147}, "sites": [["Sr", "2c", 0.25, 0.25, 0.3077], ["Nb", "2a", 0.75, 0.25, 0], ["P", "2c", 0.25, 0.25, 0.8297]], "relaxed_in": "r²SCAN+rVV10", "starting_structure": "a calculated one from the Open Quantum Materials Database"}, "values": {"filled_shells": {"Nb 4d": {"electrons_per_atom": 4.4, "centre_eV": -2.39, "lower_mark_eV": -6.0, "upper_mark_eV": -0.7}, "P 3p": {"electrons_per_atom": 4.1, "centre_eV": -3.54, "lower_mark_eV": -4.8, "upper_mark_eV": -1.7}}, "states_at_the_fermi_level_per_eV_per_atom": 0.24, "mean_states_per_eV_per_atom_in_ranges_from_the_fermi_level": {"−1.5 to 0 eV": 0.63, "−0.3 to 0 eV": 0.54, "0 to 0.3 eV": 0.25, "0 to 1.5 eV": 0.51}, "shares_at_the_fermi_level_percent": {"Nb 4d": 40, "Sr 4d": 37, "P 3p": 3, "the rest": 19}, "states_at_the_fermi_level_per_eV_per_atom_of_its_element": {"Sr 4d": 0.27, "Nb 4d": 0.3, "P 3p": 0.026}}, "ground_state": {"method": "r²SCAN+rVV10", "program": "our DFT code", "energy_above_hull_meV_per_atom": 101, "magnetic_order": "none"}, "notes_on_the_results": {"notes": ["Within 1.5 eV of the Fermi level the density of states, per eV and atom and averaged over about 0.1 eV, is highest (1.21) at −1.10 eV. It stays above half of that from −1.78 to −0.88 eV, which reaches beyond those 1.5 eV. Within 1.5 eV of the Fermi level it is lowest (0.18) at −0.65 eV."]}, "run_times": {"this_property": ["Our DFT code, r²SCAN+rVV10 single point with density of states, 2 runs (6 atoms, 324 k-points, 2,023-point k-mesh for the density of states): 9 to 10 s each on 16 vCPUs (AMD EPYC).", "Of these, the runs added for the analysis of the shells (methods run: r²SCAN+rVV10) used 2.7 vCPU-minutes.", "Of these, the runs added for the analysis of the Fermi level (methods run: r²SCAN+rVV10) used 2.4 vCPU-minutes.", "A calculation may also rest on runs that weren't added for it."]}}